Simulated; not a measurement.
{"formula": "NH4PO3", "space_group": "P2_12_12_1", "property": "relaxed structure and formation energy", "method": {"name": "r²SCAN+rVV10", "program": "dft", "known_error": "On molecular and organic crystals with hydrogen in our tests, none with a Hubbard U, it put 14 formation energies 0.1 eV per atom below their measured enthalpies, and made volumes 5% too small, on average. Its competing phases and elements may have used any of our builds. Put on one zero, their energies agreed within 0.13 meV per atom in nine of ten, but about one magnetic run in fifty ended in another state."}, "notes": ["A learned potential took the relaxation's first steps, and DFT finished it. No distortion of lower symmetry was looked for, except any that an order of spins or orbitals brings, so the crystal may be unstable against one.", "The hull is built from a list of measured and predicted phases of these elements, in the same method. Most of those were relaxed by a learned potential and then loosely by DFT, which in a few left the potential's cell as it was.", "The formation energy leaves out zero-point energy, which matters with so much hydrogen, and in our tests those of compounds rich in N–H bonds lay 0.06 to 0.19 eV per atom below their measured enthalpies.", "A label such as H1 counts that element's sites, in the structure's order.", "The gap in r²SCAN+rVV10 is typically 20 to 30% too narrow, by our tests."], "values": {"formation_energy_eV_per_atom": -1.338, "energy_above_hull_meV_per_atom": 0, "cohesive_energy_eV_per_atom": 4.25, "band_gap_eV": 6.08, "gap_is_direct": false, "least_direct_gap_eV": 6.14, "density_g_per_cm3": 2.01, "volume_Å3_per_atom": 8.91, "magnetic_order": "none", "dimensions_of_bonding": 1, "is_polar": false, "nearest_neighbours_Å": {"N–H": 1.03, "P–O": 1.49}, "neighbours": {"N": "4 H (3 at 1.03 and 1 at 1.04 Å)", "H1, H2, H3 and H4": "1 N at 1.03 to 1.04 Å, facing 1 O at 1.79 to 1.99 Å (N–H···O 145 to 174°)", "P": "4 O (2 at 1.49 and 2 at 1.61 Å)", "O1 and O2": "1 P at 1.49 Å", "O3": "2 P at 1.61 Å (130° apart)"}, "lowest_mixture_of_other_formulas": [{"formula": "(NH4)4P2O7", "space_group": "C2/c", "share_of_atoms": 0.716, "formation_energy_eV_per_atom": -1.087, "structure_is_from": "the Materials Project"}, {"formula": "HPO3", "space_group": "Pbcm", "share_of_atoms": 0.247, "formation_energy_eV_per_atom": -1.918, "structure_is_from": "our own calculations"}, {"formula": "PON", "space_group": "I2_12_12_1", "share_of_atoms": 0.037, "formation_energy_eV_per_atom": -1.325, "structure_is_from": "the Materials Project"}], "energy_above_that_mixture_meV_per_atom": -37}, "measured": ["Measured on NH4PO3 (monoclinic): density 2.21 g/cm³.", "Measured on PH4NO3 (Cmce): volume 9.91 Å³/atom (diffraction)."], "structure": {"cell": {"a": 4.222, "b": 6.513, "c": 11.66}, "sites": [["N", "4a", 0.1497, 0.1735, 0.1576], ["H", "4a", 0.0642, 0.1666, 0.0754], ["H", "4a", 0.0268, 0.7133, 0.2852], ["H", "4a", 0.167, 0.7224, 0.6587], ["H", "4a", 0.235, 0.0287, 0.1773], ["P", "4a", 0.0279, 0.3315, 0.5737], ["O", "4a", 0.1168, 0.0394, 0.9214], ["O", "4a", 0.1784, 0.2419, 0.6779], ["O", "4a", 0.2247, 0.6618, 0.9681]], "relaxed_in": "r²SCAN+rVV10", "before_relaxation": {"source": "a calculated one from the Open Quantum Materials Database", "space_group": "P2_12_12_1", "cell": {"a": 4.186, "b": 6.231, "c": 11.716}, "sites": [["N", "4a", 0.1306, 0.1847, 0.1609], ["H", "4a", 0.019, 0.2084, 0.0839], ["H", "4a", 0.0331, 0.7167, 0.274], ["H", "4a", 0.172, 0.7149, 0.6638], ["H", "4a", 0.2089, 0.0255, 0.1668], ["P", "4a", 0.0171, 0.3342, 0.5742], ["O", "4a", 0.1332, 0.0506, 0.9183], ["O", "4a", 0.1747, 0.2374, 0.6769], ["O", "4a", 0.2334, 0.6533, 0.9683]]}}, "notes_on_the_results": {"notes": ["Through its 4 O, P shares corners with 2 P (P–O–P 130°). That count leaves out N.", "The strongest bonds, judged by their lengths, form chains and separate NH₄ groups, and the shortest contact between those is H–O at 1.79 Å. Between atoms other than H it is N–O at 2.81 Å.", "The formation energy is relative to N₂ molecules, H₂ molecules, black P (measured enthalpies usually start from red P or else from white P, which lies higher) and O₂ molecules.", "Another structure of this formula, a measured one (COD 1527678) in space group Cmce, made of separate NH₄ and P₄O₁₂ groups, lies 4 meV per atom above the crystal, which counts as a tie, and its volume is about 8% larger.", "No moments survive from a start with parallel spins.", "The band gap is indirect, from a point near k = (0, 0.43, 0) to Γ. The least direct gap lies at Γ. Here k is in the reciprocal axes of the conventional cell."]}, "run_times": {"relaxation_and_ground_state": ["The learned potential PET-MAD, first guess at the structure, which DFT may not use (36 atoms): 11 s on 4 vCPUs (Intel Xeon).", "r²SCAN+rVV10 single point (36 atoms, 30 k-points, spin-polarised): 18 s on 16 vCPUs (Intel Xeon).", "r²SCAN+rVV10 relaxation, 2 runs (36 atoms): 21 s (120 k-points, 2 steps) and 33 s (30 k-points, 12 steps) on 16 vCPUs (Intel Xeon).", "r²SCAN+rVV10 single point with band energies, 3 runs (36 atoms, 30 k-points): from 10 s (bands at 8 k-points) to 16 s (bands at 61 k-points) on 16 vCPUs (Intel Xeon), summing to 37 s.", "Together these used 30 vCPU-minutes."]}}